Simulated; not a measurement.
{"formula": "C14H17NO3S", "space_group": "P2_1", "property": "refractive index and optical absorption", "method": {"name": "r²SCAN+rVV10 by independent particles, moved to HSE06's gap, without excitons, local fields, phonons or spin–orbit coupling", "program": "dft", "known_error": "In our tests on three crystals of molecules or rare-gas atoms the refractive index was 6 to 9% too high, partly because their relaxed cells are denser than the measured ones."}, "notes": ["The onsets rest on HSE06's gap, which is too narrow in such crystals, and leave out excitons, which lower a real edge and so take back much of that error, or reverse it. In our two tests, that gap lay 0.3 and 0.4 eV above the measured edge of absorption.", "Coordinates of k are in the reciprocal axes of the conventional cell.", "The remaining notes are on the crystal's structure and ground state.", "In a crystal of molecules, the gap in r²SCAN+rVV10 was typically 35 to 45% narrower than by G₀W₀ in our tests."], "values": {"refractive_index_at_long_wavelengths": 1.74, "electronic_permittivity": 3.03, "refractive_index_at_589_nm": 1.78, "refractive_index_at_589_nm_by_polarisation": {"along b": 1.75, "at 43° from c": 1.77, "at 36° from a": 1.81}, "birefringence_at_long_wavelengths": 0.056, "birefringence_at_589_nm": 0.062, "abbe_number": 27, "onset_of_direct_absorption_at_1_per_μm_eV": 5.24, "onset_above_band_gap_eV": 0.02, "onset_of_direct_absorption_at_10_per_μm_eV": 5.35, "direct_absorption_at_589_nm_per_μm": 0, "efficiency_of_an_ideal_solar_cell_0.5_μm_thick_by_direct_absorption_percent": 0.0}, "structure": {"cell": {"a": 5.592, "b": 8.842, "c": 13.007, "beta": 97.5}, "sites": [["C", "2a", 0.0373, 0, 0.227], ["C", "2a", 0.1053, 0.1832, 0.0976], ["C", "2a", 0.1273, 0.66, 0.9538], ["C", "2a", 0.1954, 0.4756, 0.8223], ["C", "2a", 0.1883, 0.1038, 0.1872], ["C", "2a", 0.215, 0.7468, 0.0503], ["C", "2a", 0.2247, 0.0016, 0.8192], ["C", "2a", 0.275, 0.555, 0.9125], ["C", "2a", 0.273, 0.8092, 0.68], ["C", "2a", 0.3226, 0.4583, 0.3721], ["C", "2a", 0.35, 0.9419, 0.7326], ["C", "2a", 0.4013, 0.3252, 0.4214], ["C", "2a", 0.396, 0.75, 0.603], ["C", "2a", 0.4481, 0.5161, 0.2955], ["H", "2a", 0.0379, 0.9633, 0.8124], ["H", "2a", 0.1156, 0.7505, 0.7003], ["H", "2a", 0.1268, 0.334, 0.5132], ["H", "2a", 0.1369, 0.7028, 0.117], ["H", "2a", 0.1611, 0.8654, 0.0425], ["H", "2a", 0.1652, 0.5173, 0.3922], ["H", "2a", 0.2222, 0.2656, 0.0672], ["H", "2a", 0.2262, 0.1249, 0.82], ["H", "2a", 0.2078, 0.1566, 0.4854], ["H", "2a", 0.3136, 0.397, 0.7894], ["H", "2a", 0.3153, 0.9614, 0.8939], ["H", "2a", 0.3693, 0.1218, 0.2261], ["H", "2a", 0.3359, 0.6457, 0.564], ["H", "2a", 0.3824, 0.2692, 0.5726], ["H", "2a", 0.4109, 0.7409, 0.0683], ["H", "2a", 0.3873, 0.6212, 0.258], ["H", "2a", 0.457, 0.5368, 0.9507], ["O", "2a", 0.0166, 0.7545, 0.3343], ["O", "2a", 0.0698, 0.9898, 0.4293], ["O", "2a", 0.4022, 0.8897, 0.3446], ["N", "2a", 0.271, 0.2657, 0.5026], ["S", "2a", 0.1405, 0.8995, 0.3419]], "relaxed_in": "r²SCAN+rVV10", "starting_structure": "a measured one from the Crystallography Open Database"}, "ground_state": {"method": "r²SCAN+rVV10", "program": "dft", "energy_above_hull_meV_per_atom": 142, "magnetic_order": "none"}, "notes_on_the_results": {"notes": ["Every transition is moved up by 0.78 eV, which makes the least direct gap 5.22 eV, as in HSE06. That is also its band gap.", "The transition across r²SCAN+rVV10's least direct gap, at the zone-boundary point k = (0.5, 0, 0), is weak: its Kane energy 2|p|²/m is 0.27 eV, as a mean over polarisations. That is summed over the 2 transitions within about 0.03 eV of the lowest. The first transition at that point whose mean Kane energy is 1 eV or more lies 0.16 eV higher.", "The polarisations' onsets lie close together: their spread, from where one reaches 1 per μm to where all do, is 0.08 eV.", "Up to 12 eV, the mean ε₂, smoothed by 0.1 eV, has a peak of 6.9 at 6.0 eV."]}, "run_times": {"this_property": ["HSE06 single point with band energies (72 atoms, 18 k-points, bands at 7 k-points): 60 s on 32 vCPUs (Intel Xeon).", "r²SCAN+rVV10 single point with independent-particle optics (72 atoms, 30 k-points, 265 bands, k·p interpolation between the k-points): 76 s on 16 vCPUs (Intel Xeon).", "r²SCAN+rVV10 single point with independent-particle optics (72 atoms, 30 k-points, 1 k-point for the optics, 105 empty bands): 41 s on 16 vCPUs (AMD EPYC).", "Together these used 63 vCPU-minutes."]}}